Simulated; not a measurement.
{"formula": "Sr2MgPd4Ge3", "space_group": "P-4m2", "property": "electric field gradients and quadrupole couplings", "method": {"name": "r²SCAN", "program": "our DFT code", "known_error": "In our tests on 74 crystals, 83 quadrupole couplings of various elements lay typically 10% from the measured ones, and within 25% four times in five, though small ones can be far off."}, "notes": ["The gradients are for atoms at rest. Vzz is the tensor's principal value of largest size. A coupling is the size of eQVzz/h, for the isotope's tabulated quadrupole moment Q (Stone, IAEA, INDC(NDS)-0833, 2021). A site's number counts its element's sites in the structure's order."], "caution": "Some of these results are doubtful; see the notes after them.", "values": {"sites": {"Sr": {"Vzz_1e21_V_per_m2": 1.61, "asymmetry": 0.47, "isotope": "87Sr", "quadrupole_coupling_size_MHz": 11.8, "highest_NQR_line_MHz": 1.94}, "Mg": {"Vzz_1e21_V_per_m2": 0.72, "asymmetry": 0.0, "Vzz_axis": "along c", "isotope": "25Mg", "quadrupole_coupling_size_MHz": 3.45, "highest_NQR_line_MHz": 1.04}, "Pd1": {"Vzz_1e21_V_per_m2": 4.54, "asymmetry": 0.0, "isotope": "105Pd", "quadrupole_coupling_size_MHz": 72.4, "highest_NQR_line_MHz": 21.7}, "Pd2": {"Vzz_1e21_V_per_m2": 4.29, "asymmetry": 0.0, "isotope": "105Pd", "quadrupole_coupling_size_MHz": 68.5, "highest_NQR_line_MHz": 20.6}, "Pd3": {"Vzz_1e21_V_per_m2": 11.0, "asymmetry": 0.24, "isotope": "105Pd", "quadrupole_coupling_size_MHz": 176, "highest_NQR_line_MHz": 52.1}, "Ge1": {"Vzz_1e21_V_per_m2": -3.56, "asymmetry": 0.0, "isotope": "73Ge", "quadrupole_coupling_size_MHz": 16.9, "highest_NQR_line_MHz": 2.81}, "Ge2": {"Vzz_1e21_V_per_m2": -0.71, "asymmetry": 0.85, "isotope": "73Ge", "quadrupole_coupling_size_MHz": 3.37, "highest_NQR_line_MHz": 0.527}}}, "structure": {"cell": {"a": 4.371, "c": 10.517}, "sites": [["Sr", "2g", 0, 0.5, 0.2566], ["Mg", "1a", 0, 0, 0], ["Pd", "1c", 0.5, 0.5, 0.5], ["Pd", "1d", 0, 0, 0.5], ["Pd", "2g", 0, 0.5, 0.8623], ["Ge", "1b", 0.5, 0.5, 0], ["Ge", "2g", 0, 0.5, 0.622]], "relaxed_in": "r²SCAN", "starting_structure": "a calculated one from the Alexandria database"}, "ground_state": {"method": "r²SCAN", "program": "our DFT code", "energy_above_hull_meV_per_atom": 30, "magnetic_order": "none"}, "notes_on_the_results": {"notes": ["The gradient at Pd1, Pd2 and Pd3 is what is left of large parts that cancel. In our repeats of gradients over 0.3 × 10²¹ V/m² that passed our other checks, our DFT code's and VASP's sizes differed by over a quarter at 3 of 36 sites of Pd and 12 of 55 of Pt.", "At Sr, Pd1, Pd2, Pd3, Ge1 and Ge2, a coarser mesh of k-points may change the gradient by up to a quarter, or by 0.04 × 10²¹ V/m² where it is small.", "Where the asymmetry is near 1, Vzz's sign and axis say little."]}, "run_times": {"this_property": ["Our DFT code, r²SCAN single point with electric field gradients, 2 runs (10 atoms): 17 s (968 k-points) and 26 s (1,960 k-points) on 16 vCPUs (AMD EPYC)."]}}